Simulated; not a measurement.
{"formula": "Na4BiInO6", "space_group": "C2", "property": "refractive index and optical absorption", "method": {"name": "r²SCAN by independent particles, moved to HSE06's gap, without excitons, local fields, phonons or spin–orbit coupling", "program": "dft", "known_error": "In our tests on 54 crystals with direct gaps over 1.2 eV, it missed the refractive index measured below the gap by 3% on average, while Abbe numbers were about a quarter too high, and absorption near the edge was often only half the measured."}, "notes": ["If p, d or f levels of Bi form a band edge, spin–orbit coupling mixes them, which can brighten a weak or forbidden transition, though not one that parity forbids, and can shrink the spread between polarisations.", "The onsets share the error of HSE06's gap. In our tests on 31 oxides and halides of Zn, Cd, Ga, In, Ge, Sn or Sb, HSE06's gap was nearly always narrower than the measured one, by 0.55 eV on average.", "The remaining notes are on the crystal's structure and ground state.", "The gap of an oxide of Zn, Cd, In or tetravalent Sn in r²SCAN is often half the real one."], "values": {"refractive_index_at_long_wavelengths": 1.89, "electronic_permittivity": 3.56, "refractive_index_at_589_nm": 1.95, "refractive_index_at_589_nm_by_polarisation": {"nearly perpendicular to the ab plane": 1.91, "along b": 1.97, "at 4° from a": 1.97}, "birefringence_at_long_wavelengths": 0.053, "birefringence_at_589_nm": 0.059, "abbe_number": 17, "onset_of_direct_absorption_at_1_per_μm_eV": 3.35, "onset_above_band_gap_eV": 0.33, "onset_of_direct_absorption_at_10_per_μm_eV": 3.73, "direct_absorption_at_589_nm_per_μm": 0, "efficiency_of_an_ideal_solar_cell_0.5_μm_thick_by_direct_absorption_percent": 2.1}, "structure": {"cell": {"a": 5.667, "b": 9.795, "c": 5.787, "beta": 109.36}, "sites": [["Na", "2a", 0, 0, 0], ["Na", "2a", 0, 0.3178, 0], ["Na", "2a", 0, 0.6609, 0], ["Na", "2b", 0, 0.1593, 0.5], ["Bi", "2b", 0, 0.492, 0.5], ["In", "2b", 0, 0.8265, 0.5], ["O", "4c", 0.2113, 0.6548, 0.7197], ["O", "4c", 0.2369, 0.4804, 0.2826], ["O", "4c", 0.2486, 0.3431, 0.7199]], "relaxed_in": "r²SCAN", "starting_structure": "a guess, made by putting other elements into another crystal's structure, and relaxing or resizing it with learned potentials"}, "ground_state": {"method": "r²SCAN", "program": "dft", "energy_above_hull_meV_per_atom": 0, "magnetic_order": "none"}, "notes_on_the_results": {"notes": ["Every transition is moved up by 0.95 eV, which makes the least direct gap 3.10 eV, as in HSE06. The band gap in HSE06 is 3.02 eV, and without phonons nothing is absorbed between the two.", "The transition across r²SCAN's least direct gap, at Γ, is weak: its Kane energy 2|p|²/m is 0.14 eV, as a mean over polarisations. That is summed over the 2 transitions within about 0.03 eV of the lowest. The first transition at that point whose mean Kane energy is 1 eV or more lies 0.32 eV higher.", "Some polarisation reaches 1 per μm at 3.32 eV, and at 3.40 eV all of them do, a spread of 0.08 eV. The first polarisation lies at 39° from a and the last at 35° from a, 74° apart.", "Up to 10 eV, the mean ε₂, smoothed by 0.1 eV, has peaks of 2.5 at 4.6 eV, 6.3 at 7.3 eV and 4.1 at 8.8 eV.", "Sunlight (AM1.5G) offers 1.8 mA/cm² above the band gap of 3.02 eV, of which a film 500 nm thick on a mirror, with no reflection at its front, absorbs 0.9 by direct transitions. With only the radiative loss of a perfect absorber with that gap, a film's efficiency would be 2.1%."]}, "run_times": {"this_property": ["HSE06 single point with band energies (12 atoms, 63 k-points, bands at 8 k-points): 13 s on 16 vCPUs (AMD EPYC).", "r²SCAN single point with independent-particle optics (12 atoms, 5×5×5 k-mesh, 85 bands, k·p interpolation between the k-points): 92 s on 4 vCPUs (Intel Xeon).", "r²SCAN single point with independent-particle optics (12 atoms, 5×5×5 k-mesh, 1 k-point for the optics, 18 empty bands): 35 s on 4 vCPUs (Intel Xeon).", "Together these used 12 vCPU-minutes."]}}